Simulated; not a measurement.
{"formula": "V4Pt5Zn", "space_group": "P4/mmm", "property": "plasma frequency and Fermi velocity", "method": {"name": "r²SCAN", "program": "The DFT code and BoltzTraP2 26.3.1", "known_error": "In our tests on 28 metals, its plasma frequencies missed the measured ones by 13% in the median and were mostly too high, most of all in the magnets Fe and FeSn, at 1.7 and 2.6 times the measured."}, "notes": ["BoltzTraP2 interpolated the bands from 3582 irreducible k-points. The sums over the Fermi surface are at 300 K, without spin–orbit coupling. The plasma frequency is Drude's, unscreened. All electrons are taken to have one mean free path λ, which isn't calculated. Correlations that make electrons heavier are left out.", "These are the figures of the magnetic order that is given, and can change much with that order."], "caution": "The crystal's structure or ground state is in some doubt; see the notes after the results.", "values": {"plasma_frequency_eV": 3.97, "rms_fermi_velocity_1e5_m_per_s": 3.64, "resistivity_times_mean_free_path_1e-16_ohm_m2": 12.6, "lowest_plasma_frequency_eV": 3.84, "highest_plasma_frequency_eV": 4.03, "resistivity_times_mean_free_path_along_best_axis_1e-16_ohm_m2": 11.6, "resistivity_times_mean_free_path_along_worst_axis_1e-16_ohm_m2": 15.3}, "structure": {"cell": {"a": 2.732, "c": 19.054}, "sites": [["V", "2g", 0, 0, 0.1012], ["V", "2g", 0, 0, 0.3032], ["Pt", "1c", 0.5, 0.5, 0], ["Pt", "2h", 0.5, 0.5, 0.202], ["Pt", "2h", 0.5, 0.5, 0.4009], ["Zn", "1b", 0, 0, 0.5]], "relaxed_in": "r²SCAN", "starting_structure": "a calculated one from the Alexandria database"}, "ground_state": {"method": "r²SCAN", "program": "dft", "energy_above_hull_meV_per_atom": 30, "magnetic_order": "antiferromagnetic"}, "notes_on_the_results": {"notes": ["The plasma frequency is 4.03 eV in the ab plane and 3.84 along c, with a root mean square of 3.97. On their own k-mesh, these sums have 0.65 states per eV and atom at the Fermi level.", "The resistivity times λ is 11.6 × 10⁻¹⁶ Ω m² in the ab plane and 15.3 along c, with a harmonic mean of 12.6.", "The remaining notes are on the crystal's structure and ground state.", "Only some starts reach its moments, and DFT often gives such a metal moments that the real one lacks, so this one's may not be real."]}, "run_times": {"this_property": ["r²SCAN single point with band energies, 25 runs (20 atoms, 392 k-points, spin-polarised): from 38 s (bands at 40 k-points) to 1.9 min (bands at 320 k-points) on 16 vCPUs (AMD EPYC), summing to 39 min.", "BoltzTraP2, band interpolation and Boltzmann transport, 5 runs (20 atoms, 30 bands): from 4 s (40 irreducible k-points) to 19 s (1,235 irreducible k-points) on 4 vCPUs (AMD EPYC), summing to 44 s.", "BoltzTraP2, band interpolation and Boltzmann transport (20 atoms, 30 bands, 3,582 irreducible k-points): 74 s on 32 vCPUs (Intel Xeon).", "Together these used 11 vCPU-hours."]}}